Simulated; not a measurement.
{"formula": "La2Ir3Al9", "space_group": "C2/c", "property": "Mössbauer parameters", "of": {"nucleus": "193Ir"}, "method": {"name": "r²SCAN", "program": "dft", "known_error": "These runs use's own PAW data, which differ from the ground state's."}, "notes": ["Spin–orbit coupling is left out, which can move the gradients at and beside Ir. In our tests it moved some heavy elements' by next to nothing, and Bi's in Bi₂Se₃ by over half.", "Where the asymmetry is near 1, the signs and Vzz's axis say little.", "The line was fitted to shifts from −2.26 to +0.26 mm/s, so one outside that range may be further off."], "caution": "Some of these results are doubtful; see the notes after them.", "structure": {"cell": {"a": 13.29, "b": 7.614, "c": 10.646, "beta": 114.72}, "sites": [["La", "8f", 0.1684, 0.0833, 0.2491], ["Ir", "4c", 0.25, 0.25, 0], ["Ir", "8f", 0.0852, 0.2443, 0.5007], ["Al", "4e", 0, 0.3749, 0.25], ["Al", "8f", 0.0599, 0.0872, 0.9283], ["Al", "8f", 0.0973, 0.4166, 0.0456], ["Al", "8f", 0.1018, 0.3181, 0.7478], ["Al", "8f", 0.2243, 0.4185, 0.432]], "relaxed_in": "r²SCAN", "starting_structure": "a calculated one from the Alexandria database"}, "values": {"sites": {"Ir1": {"isomer_shift_mm_per_s": 0.3, "quadrupole_splitting_mm_per_s": 0.62, "Vzz_1e21_V_per_m2": 3.85, "asymmetry": 0.48, "Vzz_axis": "at 70° to its shortest bond (to Al)"}, "Ir2": {"isomer_shift_mm_per_s": 0.31, "quadrupole_splitting_mm_per_s": 0.28, "Vzz_1e21_V_per_m2": 1.62, "asymmetry": 0.82, "Vzz_axis": "at 17° to its shortest bond (to Al)"}}, "mean_isomer_shift_mm_per_s": 0.31}, "ground_state": {"method": "r²SCAN", "program": "dft", "energy_above_hull_meV_per_atom": 0, "magnetic_order": "none"}, "notes_on_the_results": {"notes": ["The parameters are for atoms at rest. Velocities are for the γ ray of 73 keV. The splitting has the sign of eQVzz, for the ground level's tabulated quadrupole moment Q of +751 mb (Stone, IAEA, INDC(NDS)-0833, 2021). A site's number counts its element's sites in the structure's order.", "At Ir1, a coarser mesh of k-points changes the quadrupole splitting by 0.04 mm/s.", "At Ir2, a coarser mesh of k-points changes the quadrupole splitting by 0.03 mm/s.", "By Löwdin's projections in the DFT code, Ir1's d orbitals hold 8.13 electrons, and dxy + dx²−y² − (dxz + dyz)/2 − dz² is +0.03, with z along the axis of Vzz; Ir2's d orbitals hold 8.13 electrons, and dxy + dx²−y² − (dxz + dyz)/2 − dz² is +0.03, with z along the axis of Vzz. These counts move charge from anions to cations, so they compare only between sites with like neighbours, and to about 0.03 electron. A positive imbalance makes Vzz more positive, but uneven p orbitals, which aren't counted, often outweigh it.", "The isomer shift is against Ir metal, from the density at the nucleus by a straight line that is fitted to the measured shifts of 7 sites. So few sites make the known error itself unsure, and five of them are complex ions, which we calculated in salts of our own choice."]}, "run_times": {"this_property": ["r²SCAN single point with electric field gradients (28 atoms, 240 k-points): 71 s on 4 vCPUs (Intel Xeon).", "r²SCAN single point with electric field gradients on a coarser k-mesh as a check (28 atoms, 128 k-points): 24 s on 4 vCPUs (AMD EPYC).", "r²SCAN single point (28 atoms, 196 k-points): 45 s on 16 vCPUs (Intel Xeon).", "Together these used 18 vCPU-minutes."]}}